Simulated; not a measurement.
{"formula": "Tl2OsBr2Cl4", "space_group": "C2/m", "property": "Mössbauer parameters", "of": {"nucleus": "189Os"}, "method": {"name": "r²SCAN+rVV10", "program": "dft", "known_error": "These runs use the DFT code's usual PAW data, as the ground state did."}, "notes": ["The parameters are for atoms at rest. Velocities are for the γ ray of 36.2 keV. The coupling is eQVzz, for the ground level's tabulated quadrupole moment Q of +860 mb (Stone, IAEA, INDC(NDS)-0833, 2021).", "The hyperfine field rests on the calculated magnetic order, leaves out its orbital and dipolar parts, which can be as large, and isn't given as a value. It has hardly been tested at this nucleus, and may be several times off.", "The isomer shift is against a source of ¹⁸⁹Ir, from the density at the nucleus by a straight line that is fitted to the measured shifts of 5 sites. So few sites, none of them in an alloy, make the known error itself unsure, and three of them are complex ions, which we calculated in salts of our own choice. We haven't compared this nucleus's calculated couplings with measured ones.", "Spin–orbit coupling is left out, which can move the gradients at and beside Tl and Os. In our tests it moved some heavy elements' by next to nothing, and Bi's in Bi₂Se₃ by over half.", "The gradients are those of the magnetic state, whose order, uneven filling of the orbitals or slight distortion can give a site a gradient or an asymmetry that the structure's symmetry forbids.", "The gradient at Os depends on how its open d shell is filled, which spin–orbit coupling, left out here, can change. In our tests on four salts of Fe with nearly degenerate d orbitals, the splittings were mostly 1.6 to 3 times too large.", "The remaining notes are on the crystal's structure and ground state.", "Without a U, the gap in r²SCAN+rVV10 of a compound with moments on an open d shell can be several times too narrow.", "The magnetic orders were compared without spin–orbit coupling, which is strong on Os, and can change which is lowest.", "r²SCAN+rVV10 can choose the wrong magnetic order, or give one to a crystal that really has none."], "values": {"sites": {"Os": {"isomer_shift_mm_per_s": 0.94, "quadrupole_coupling_mm_per_s": 20.46, "Vzz_1e21_V_per_m2": 28.7, "asymmetry": 0.25, "Vzz_axis": "towards a neighbouring Cl", "contact_hyperfine_field_T": null}}}, "structure": {"cell": {"a": 10.057, "b": 10.277, "c": 6.854, "beta": 137.26}, "sites": [["Tl", "4h", 0, 0.2472, 0.5], ["Os", "2a", 0, 0, 0], ["Br", "4g", 0, 0.243, 0], ["Cl", "4i", 0.2227, 0, 0.4919], ["Cl", "4i", 0.2586, 0, 0.0511]], "relaxed_in": "r²SCAN+rVV10", "starting_structure": "a calculated one from the Alexandria database"}, "ground_state": {"method": "r²SCAN+rVV10", "program": "dft", "energy_above_hull_meV_per_atom": 3, "magnetic_order": "antiferromagnetic"}, "notes_on_the_results": {"notes": ["At Os the calculation gives a contact hyperfine field of size 53.1 T.", "By Löwdin's projections in the DFT code, Os's d orbitals hold 6.43 electrons, and dxy + dx²−y² − (dxz + dyz)/2 − dz² is +0.65, with z along the axis of Vzz. These counts move charge from anions to cations, so they compare only between sites with like neighbours, and to about 0.03 electron. A positive imbalance makes Vzz more positive, but uneven p orbitals, which aren't counted, often outweigh it."]}, "run_times": {"this_property": ["r²SCAN+rVV10 single point with electric field gradients (18 atoms, 192 k-points, spin-polarised): 2.4 min on 16 vCPUs (Intel Xeon).", "r²SCAN+rVV10 single point (18 atoms, 192 k-points, spin-polarised): 4.2 min on 16 vCPUs (Intel Xeon).", "Together these used 1.8 vCPU-hours."]}}